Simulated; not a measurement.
{"formula": "Sr2InTaO6", "space_group": "I4/m", "property": "electronic permittivity and Born charges", "method": {"name": "HSE06 perturbation theory, with the ions held, on the structure from r²SCAN", "program": "dft", "known_error": "In our tests of HSE06 on 19 crystals without moments, the electronic permittivity was typically 2% from the measured one, and at worst 35% too low."}, "notes": ["The indices and the reflectance, at normal incidence, hold well below the gap and above the vibrations, and the polarisability is by Clausius and Mossotti's relation. A single permittivity is a mean over directions, and the single index and the reflectance follow from the mean electronic permittivity. The principal indices are listed lowest first, and the birefringence is their spread.", "Tensors have x along a and y in the plane of a and b, and a Born tensor is that of the atom at its site's listed position, with a row for each direction of the field. An element's sites are numbered in the structure's order.", "The values leave out spin–orbit coupling.", "The remaining notes are on the crystal's structure and ground state.", "A real form can lie above another if it is made at high pressure or temperature. DFT can also misrank two forms, as r²SCAN puts rutile above anatase, and hcp Co above bcc.", "In a wide-gap oxide of Ti, V, Nb, Ta, Mo or W, the gap in r²SCAN is typically 0 to 15% below the measured edge of absorption, by our tests."], "caution": "Some of these results are doubtful; see the notes after them.", "values": {"electronic_permittivity": 3.92, "refractive_index": 1.98, "principal_refractive_indices": [1.973, 1.973, 1.993], "birefringence": 0.021, "reflectance_below_the_gap": 0.108, "electronic_polarisability_Å3_per_formula_unit": 15.8, "electronic_permittivity_tensor": [[3.89, 0, 0], [0, 3.89, 0], [0, 0, 3.97]], "born_charges_e": [{"site": "Sr", "mean": 2.53, "tensor": [[2.44, -0.04, 0], [0.04, 2.44, 0], [0, 0, 2.7]]}, {"site": "In", "mean": 3.92, "tensor": [[3.91, 0.31, 0], [-0.31, 3.91, 0], [0, 0, 3.95]]}, {"site": "Ta", "mean": 6.45, "tensor": [[6.46, -0.28, 0], [0.28, 6.46, 0], [0, 0, 6.43]]}, {"site": "O1", "mean": -2.57, "tensor": [[-1.8, -0.03, 0], [0.03, -1.8, 0], [0, 0, -4.1]]}, {"site": "O2", "mean": -2.57, "tensor": [[-3.27, -1.03, 0], [-1.09, -2.55, 0], [0, 0, -1.9]]}]}, "structure": {"cell": {"a": 5.707, "c": 8.248}, "sites": [["Sr", "4d", 0, 0.5, 0.25], ["In", "2a", 0, 0, 0], ["Ta", "2b", 0, 0, 0.5], ["O", "4e", 0, 0, 0.2596], ["O", "8h", 0.2063, 0.3144, 0]], "relaxed_in": "r²SCAN", "starting_structure": "a calculated one from the Materials Project"}, "ground_state": {"method": "r²SCAN", "program": "dft", "energy_above_hull_meV_per_atom": 7, "magnetic_order": "none"}, "notes_on_the_results": {"notes": ["The field's first k-mesh was too coarse, so HSE06's response is from a finer one.", "The structure's stability wasn't tested in HSE06. In r²SCAN a vibration at Γ is imaginary, at 72i cm⁻¹.", "The remaining notes are on the crystal's structure and ground state.", "The crystal lies 7 meV per atom above another structure of this formula, a measured one (COD 1544359) in space group P2_1/c."]}, "run_times": {"this_property": ["HSE06 single point (10 atoms, 16 k-points): 7 s on 16 vCPUs (AMD EPYC).", "HSE06 DFPT permittivity and Born charges with their ground state, 2 runs (10 atoms): 1.8 min (16 k-points) and 5.2 min (4×4×4 k-mesh) on 16 vCPUs (AMD EPYC).", "Together these used 1.9 vCPU-hours."]}}